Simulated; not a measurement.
{"step": "CH3CH2OH* → CH3CHOH* + H*", "covered_by": "F*, 12 in the cell, or 11.8 a nm²", "face": "Ru(0001)", "about": "Part of a network of reactions for the thermal atomic layer deposition of Ru on itself. The slab was cut from the crystal at rev-vdW-DF2's lattice (a = 2.711, c = 4.276 Å), and is 6.4 Å thick, with its lowest 50% of atoms held. In rev-vdW-DF2's tests of this slab with Cl, CO and an adatom, a finer k-mesh than the energies' moved an energy of adsorption by up to 0.01 eV (0.5%), a wider cell (where the site was the same) by 0.01 eV (0.6%), and more held layers by 0.07 eV (3.3%), where the percentages are of those energies' mean size.", "method": "Plane-wave PAW DFT in our DFT code. rev-vdW-DF2 made the structures and vibrations, from starts that learned potentials proposed, and r²SCAN+rVV10, optB88-vdW and RPBE are single points on those structures. optB88-vdW is close kin to rev-vdW-DF2, so their agreement shows little. RPBE has no dispersion, so it binds large fragments too weakly, to the slab and to each other. A star marks what is adsorbed. Energies are electronic, with no zero-point energy unless they say so. PET-MAD ran with D3 dispersion. The slab is Ru64, with its lowest 32 atoms held, in a cell of 1.02 nm² by 25 Å, with a dipole correction. Its k-mesh is 2×2 shifted for structures and 3×3 shifted for energies, which are extrapolated from a Gaussian smearing of 0.2 eV. Each energy had a search for lower electronic states. rev-vdW-DF2's also tested for a magnet, and the other methods have spin only where it found one. In a bond or a structure the slab's atoms are marked (s) and the layer's (l), and z is from the slab's highest atom under the layer alone. Atoms count as bonded within 1.22 times the sum of their covalent radii plus 0.1 Å, and hollows of different stacking aren't told apart. Wavenumbers are with the slab held still, so by the reduced mass the stretch of a bond to one of its atoms is too low, by up to about half where that atom is much the lighter. The layer is held still too, so the stretch of a heavy atom's bond to one of its light atoms can be several times too low. The layer's copies are spectators, and whatever the equation names is added to them. Every structure has that same count, which stay whole on the slab but are arranged anew, and its energy is taken against the layer alone, as its own search arranged it, which needn't be the lowest way. What is added can squeeze the spectators into the rest of a small cell, which can cost more than on a wide face at this coverage. Only a metal atom that is added, bare or in a complex, may bond to spectators, and not if one of its ligands is their like. Any other bond to one counts as another species, and so as another step. Whether such a layer would form, or last at a process's temperature, isn't tested here. Each reactant and product is at its lowest found, in a cell of its own with the whole layer.", "the_layer_alone_in_rev-vdW-DF2": {"copies_by_their_bonds": {"F to 3 Ru": 8, "F to 1 Ru": 4}}, "search": "The learned potential PET-MAD began 18 scans and 40 guesses with the bonds half made, tried tops in 64 further arrangements of the spectators, and refined the lowest. DFT tried 3 of its lowest paths, and a lower one may exist. Moves between sites, of the spectators too, are taken to be faster than the step.", "known_errors": ["Against 15 barriers of small molecules on Ru, Rh, Ir and NiAl, derived from measurements (three are those of functionals that match molecular beams, one of them RPBE), the mean absolute error was 0.41 eV (46% of the mean size) in rev-vdW-DF2, 0.50 (55%) in r²SCAN+rVV10, 0.35 (39%) in optB88-vdW and 0.16 (18%) in RPBE. On average rev-vdW-DF2 put the 7 from the gas 0.56 eV (77%) too low, the 5 splittings on the surface 0.29 eV (31%) too low and the 3 recombinations 0.28 eV (22%) too high. In rev-vdW-DF2, 29 differences between them of over 0.2 eV (0.87 on average) were 58% off, and 86% had the right sign. So rev-vdW-DF2 missed our pass mark (0.2 eV and 25%, with differences under 50% off and 85% right in sign). RPBE met it. Trends between faces are barely tested. No measured case had a halogen, a precursor or a large ligand, or was on Mo or a silicide.", "That check is of clean faces. Among spectators only two values were checked, water's binding among O on Ru and CO's barrier to burning among O on Rh (with 0.44 of a layer, against the measured 0.5), and the mean absolute error was 0.18 eV (20% of the mean size) in rev-vdW-DF2, 0.33 (37%) in r²SCAN+rVV10, 0.18 (21%) in optB88-vdW and 0.27 (30%) in RPBE. These are too few for a pass.", "A lower arrangement may exist. A fragment that is no step's reactant has seldom had such a start.", "Of 161 random states and tops on covered faces, a search twice as long from another seed found one lower by over 0.1 eV for 29 (18%), by 1.12 eV at most, and only a higher one for 25. It found one for 1 of the 2 that had none.", "In 14 random cases with no spin in the narrower cells, VASP's r²SCAN+rVV10 gave the saddles' heights over their two ends within 0.008 eV of this program's on average (1.0% of their mean size), and 0.04 eV at worst."], "outcome": "The top is a saddle that was converged on DFT's forces, with a negative curvature along its mode. DFT relaxations from its two sides gave the structures before and after it. Those could stop at 0.05 eV/Å, so either may be a shelf and no true minimum.", "top_above_the_reactants_eV": {"covered": {"rev-vdW-DF2": 1.79, "r²SCAN+rVV10": 1.61, "optB88-vdW": 1.92, "RPBE": 2.31, "range": "0.70 eV, 37% of their mean size (0.31 eV without RPBE)"}, "clean": {"rev-vdW-DF2": 0.63, "r²SCAN+rVV10": 0.63, "optB88-vdW": 0.75, "RPBE": 0.83}}, "top_above_the_free_molecule_eV": {"covered": {"rev-vdW-DF2": 0.23, "r²SCAN+rVV10": -0.04, "optB88-vdW": 0.27, "RPBE": 1.74, "range": "1.78 eV, 312% of their mean size (0.31 eV without RPBE)", "signs": "differ"}, "clean": {"rev-vdW-DF2": -0.2, "r²SCAN+rVV10": -0.39, "optB88-vdW": -0.12, "RPBE": 0.8}}, "top_above_the_products_eV": {"covered": {"rev-vdW-DF2": 1.4, "r²SCAN+rVV10": 1.0, "optB88-vdW": 1.48, "RPBE": 2.33, "range": "1.33 eV, 86% of their mean size (0.48 eV without RPBE)"}, "clean": {"rev-vdW-DF2": 0.86, "r²SCAN+rVV10": 0.94, "optB88-vdW": 0.82, "RPBE": 0.73}}, "reaction_energy_eV": {"covered": {"rev-vdW-DF2": 0.39, "r²SCAN+rVV10": 0.61, "optB88-vdW": 0.43, "RPBE": -0.02, "range": "0.63 eV, 174% of their mean size (0.22 eV without RPBE)", "signs": "too near zero to tell"}, "clean": {"rev-vdW-DF2": -0.22, "r²SCAN+rVV10": -0.31, "optB88-vdW": -0.07, "RPBE": 0.09}}, "rise_of_the_top_from_the_clean_face_eV": {"rev-vdW-DF2": 0.43, "r²SCAN+rVV10": 0.35, "optB88-vdW": 0.4, "RPBE": 0.94, "range": "0.59 eV, 111% of their mean size (0.08 eV without RPBE)", "signs": "agree"}, "rates": {"about": "By transition-state theory, at kT/h over the highest in free energy of the top and the two sides, with no tunnelling, diffusion or count of equivalent paths. Where two fragments meet, a constant is per site, and is to be multiplied by both coverages. The adsorbate's atoms vibrate harmonically on a rigid slab, with imaginary modes and those under 50 cm⁻¹ raised to that, which understates the entropy of what is loosely bound. They leave out the layer's own vibrations and the entropy of its arrangements.", "°C": [200, 300, 400], "forward": {"rev-vdW-DF2_zero_point_change_to_the_top_eV": -0.15, "rev-vdW-DF2_prefactor_over_the_top_at_300_°C_per_s": "1.2e+12", "log10_rate_constant_per_s": {"rev-vdW-DF2": [-5.4, -2.3, -0.1], "r²SCAN+rVV10": [-3.6, -0.8, 1.2], "optB88-vdW": [-6.8, -3.5, -1.1], "RPBE": [-11.0, -7.0, -4.1], "range": [7.4, 6.2, 5.3], "range_without_RPBE": [3.2, 2.7, 2.3]}}, "backward": {"rev-vdW-DF2_zero_point_change_to_the_top_eV": 0.01, "rev-vdW-DF2_prefactor_over_the_top_at_300_°C_per_s": "3.2e+11", "log10_rate_constant_per_s": {"rev-vdW-DF2": [-3.6, -0.9, 0.9], "r²SCAN+rVV10": [0.6, 2.6, 3.9], "optB88-vdW": [-4.4, -1.6, 0.3], "RPBE": [-13.5, -9.1, -6.0], "range": [14.1, 11.7, 9.9], "range_without_RPBE": [5.0, 4.2, 3.6]}}, "from_the_gas": {"about": "Of an ideal gas that is trapped at every collision, and then either leaves or takes this step, on 15 sites a nm². It assumes a free way to where the path begins, which may be a ready hole in the layer, so the real chance may be orders of magnitude lower.", "collisions_per_site_and_s_at_10_Pa": [12000.0, 11000.0, 10000.0], "log10_chance_per_collision_if_the_way_in_is_free": {"rev-vdW-DF2": [-7.0, -6.6, -6.3], "r²SCAN+rVV10": [-4.1, -4.2, -4.3], "optB88-vdW": [-7.4, -7.0, -6.6], "RPBE": [-23.1, -19.9, -17.6], "range": [19.0, 15.7, 13.3], "range_without_RPBE": [3.3, 2.8, 2.3]}}}, "in_rev-vdW-DF2": {"apart": {"CH3CH2OH*": "O to 1 Ru", "CH3CHOH*": "it lies clear of the slab", "H*": "H to 3 Ru"}, "along_the_path": {"before": {"eV_against_the_top_on_the_structures_mesh": -1.68, "parting_C5–H7_Å": 1.1, "bonded": "O to 1 Ru"}, "top": {"eV_against_the_top_on_the_structures_mesh": 0.0, "parting_C5–H7_Å": 1.86, "bonded": "C to 1 Ru; H to 1 Ru; O to 1 Ru"}, "after": {"eV_against_the_top_on_the_structures_mesh": -0.13, "parting_C5–H7_Å": 2.38, "bonded": "C to 1 Ru; H to 3 Ru; O to 1 Ru"}}, "at_the_top": {"bonds_to_the_slab_Å": {"C5–Ru(s)": [2.41], "H7–Ru(s)": [1.64], "O8–Ru(s)": [2.22]}, "own_bonds_Å": {"C1–H2": 1.11, "C1–H3": 1.1, "C1–H4": 1.09, "C1–C5": 1.49, "C5–H6": 1.09, "C5–O8": 1.39, "O8–H9": 1.0}, "bader_charge_e": 0.35, "bader_charges_e": {"C1": 0.02, "H2": 0.05, "H3": 0.07, "H4": 0.09, "C5": 0.4, "H6": 0.16, "H7": -0.04, "O8": -1.05, "H9": 0.64}, "work_function_eV": {"the_layer_alone": 7.5, "with_it": 6.52}, "wavenumbers_cm-1": "604i 148 182 188 203 233 272 419 483 644 782 847 932 1001 1097 1133 1267 1347 1369 1406 1423 1846 2915 3023 3053 3082 3146", "to_the_nearest_spectators_Å": ["H9–F(l) 1.74", "H6–F(l) 1.84", "H9–F(l) 2.07"], "structure_Å": "C1 0.00 0.00 3.48; H2 -0.43 0.44 4.40; H3 1.07 0.22 3.47; H4 -0.15 -1.08 3.50; C5 -0.66 0.70 2.34; H6 -0.47 1.78 2.32; H7 0.09 -0.54 1.19; O8 -2.02 0.50 2.14; H9 -2.24 -0.46 2.35; Ru(s) 0.22 0.67 0.10; Ru(s) -2.39 0.65 -0.04; F(l) -1.36 -1.89 1.90; F(l) -1.22 3.40 1.85; F(l) -3.94 -1.56 1.88"}}, "notes": ["CH3CHOH* is bound differently on the clean face (C to 2 Ru; H to 1 Ru; O to 1 Ru), so the two faces' values are of unlike states."], "doubts": ["The barrier to getting through the layer from the gas has no estimate here, and may be what limits this step.", "Some of these results are doubtful; see the notes after them."], "notes_on_the_results": {"doubts": ["CH3CHOH* has no bond to the surface, but a Bader charge of +0.86 e in rev-vdW-DF2. The energy of such a transfer of charge depends on the cell's area, and these functionals tend to overstate it."]}, "run_times": ["a search for a fragment's layers with the learned potential PET-MAD (88 atoms): 1,569 s on 16 vCPUs (AMD EPYC).", "anneals by molecular dynamics, and relaxations with a learned potential, and not DFT (76 atoms): 120 s on one shared H100.", "relaxations with a learned potential, and not DFT (76 atoms): 2 s on one shared H100.", "rev-vdW-DF2 relaxation of a slab in our DFT code, 4 runs (76 atoms): 44 to 110 s each on 16 vCPUs (AMD EPYC).", "rev-vdW-DF2 single point on a slab in our DFT code, with a search for lower electronic states, 4 runs (76 to 85 atoms): 115 to 501 s each on 16 vCPUs (AMD EPYC, Intel Xeon).", "a search for a fragment's poses with the learned potential PET-MAD (73 atoms): 153 s on 16 vCPUs (AMD EPYC).", "a search for a step's saddles with the learned potential PET-MAD, 2 runs (73 to 85 atoms): 851 to 1,878 s each on 16 vCPUs (AMD EPYC, Intel Xeon).", "a search for a fragment's poses among spectators with the learned potential PET-MAD (85 atoms): 318 s on 16 vCPUs (AMD EPYC).", "rev-vdW-DF2 search for a saddle and its ends in our DFT code, with the learned potential PET-MAD choosing the steps (85 atoms): 1,895 s on 16 vCPUs (AMD EPYC).", "r²SCAN+rVV10 single point on a slab in our DFT code, with a search for lower electronic states, 2 runs (76 to 85 atoms): 130 to 219 s each on 16 vCPUs (AMD EPYC).", "optB88-vdW single point on a slab in our DFT code, with a search for lower electronic states, 2 runs (76 to 85 atoms): 155 to 162 s each on 16 vCPUs (Intel Xeon).", "RPBE single point on a slab in our DFT code, with a search for lower electronic states, 2 runs (76 to 85 atoms): 51 to 56 s each on 16 vCPUs (AMD EPYC).", "rev-vdW-DF2 force constants of an adsorbate by finite differences in our DFT code, 2 runs (85 atoms): 495 to 946 s each on 16 vCPUs (AMD EPYC, Intel Xeon)."]}